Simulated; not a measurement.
{"formula": "FeReF6", "space_group": "C2/m", "property": "orbital make-up of the electronic states", "method": {"name": "r²SCAN+U (U = 2.5 eV on Fe), with Löwdin's projections of the states", "program": "our DFT code", "known_error": "In our tests on eleven compounds of Cr to Ni, VASP's U, which acts on other orbitals than our DFT code's, gave the d states 1 to 9 points more of the valence edge, in one made the lowest empty state another band's, and moved the d states' centre up by up to 0.4 eV and the anion's p down by up to 0.6 in the five where those were compared, while another choice of orbitals often changes a share by 10 to 60% of itself."}, "notes": ["Our DFT code projects the states on free atoms' orbitals, made orthogonal by Löwdin's method, and our own script averages over energy, so counts and shares are approximate.", "A shell's centre is the mean energy of the middle 80% of its filled states, over all its element's atoms, and its marks are the means around their 10% and 90% points. Its count includes its share of the bonds, so a formally empty shell has one too.", "What a shell has below the lowest energy that is counted, as in the 2s bands of N, O and F, is left out, so its count can be short.", "Energies are from the valence-band top, and states are counted down to −12 eV. A shell may have gaps between its marks, so its centre is a mean and needn't be a level. Weight in a distant band can pull a mark far out, and the centre too.", "The U lowers the filled states of the shell that it acts on and raises the empty ones, so these figures depend on its size.", "The shares of the highest filled and the lowest empty state are means over any states that are degenerate with them. Those within 0.3 eV can differ, since a flatter band nearby can outweigh that state.", "The rest of the states lies in shells that aren't named, such as most elements' outer s, or in no orbital, as between the atoms. Most metals' empty p shells aren't projected on, so their neighbours' counts and shares take in part of that weight.", "These states are calculated without spin–orbit coupling, which would split Re 5d.", "The remaining notes are on the crystal's structure and ground state.", "With spin–orbit coupling a gap in r²SCAN+U is usually too narrow, so it needn't be nearer the real one than the gap without.", "The magnetic orders were compared without spin–orbit coupling, which is strong on Re, and can change which is lowest.", "r²SCAN+U can choose the wrong magnetic order, or give one to a crystal that really has none."], "caution": "The crystal's structure or ground state is in some doubt; see the notes after the results.", "structure": {"cell": {"a": 9.203, "b": 5.744, "c": 5.237, "beta": 124.15}, "sites": [["Fe", "2a", 0, 0, 0], ["Re", "2d", 0, 0.5, 0.5], ["F", "4i", 0.2587, 0, 0.3916], ["F", "8j", 0.0631, 0.2586, 0.8096]], "relaxed_in": "r²SCAN+U (U = 2.5 eV on Fe)", "starting_structure": "a calculated one from the Alexandria database"}, "values": {"filled_shells": {"Fe 3d": {"electrons_per_atom": 6.1, "centre_eV": -3.47, "lower_mark_eV": -6.9, "upper_mark_eV": -0.5}, "Re 5d": {"electrons_per_atom": 4.3, "centre_eV": -3.78, "lower_mark_eV": -8.1, "upper_mark_eV": -0.4}, "F 2p": {"electrons_per_atom": 5.6, "centre_eV": -5.75, "lower_mark_eV": -7.8, "upper_mark_eV": -4.1}}, "shares_within_0.3_eV_of_the_valence_band_top_percent": {"Fe 3d": 72, "Re 5d": 15, "F 2p": 12, "the rest": 1}, "shares_within_0.3_eV_of_the_conduction_band_bottom_percent": {"Re 5d": 81, "F 2p": 17, "the rest": 2}, "shares_of_the_highest_filled_state_percent": {"Fe 3d": 59, "Re 5d": 24, "F 2p": 16, "the rest": 1}, "shares_of_the_lowest_empty_state_percent": {"Re 5d": 82, "F 2p": 13, "the rest": 5}, "other_spins_edge_below_the_valence_band_top_eV": 2.21, "other_spins_edge_above_the_conduction_band_bottom_eV": 0.92, "top_and_bottom_have_opposite_spins": true}, "ground_state": {"method": "r²SCAN+U", "program": "our DFT code", "energy_above_hull_meV_per_atom": 9, "magnetic_order": "ferrimagnetic"}, "notes_on_the_results": {"notes": ["The remaining notes are on the crystal's structure and ground state.", "The crystal lies 9 meV per atom above another structure of this formula, one from our own calculations in space group P-1.", "The electrons with a U may settle in several states, and this is the lowest that a search found in this cell.", "The crystal has moments on Re, which has no U, and in our tests on such compounds the gap in r²SCAN+U was typically a third of HSE06's."]}, "run_times": {"this_property": ["Our DFT code, r²SCAN+U single point with density of states (8 atoms, 6×6×6 k-mesh, 1,872-point k-mesh for the density of states, spin-polarised): 61 s on 16 vCPUs (Intel Xeon)."]}}